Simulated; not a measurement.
{"formula": "BaTi2F10", "space_group": "C2/c", "property": "dielectric response", "method": {"name": "r²SCAN perturbation theory, at 0 K", "program": "dft", "known_error": "In our tests against measurements, in r²SCAN, electronic permittivities under 5, in transition metals' compounds, were typically 10% off (4 crystals), and static ones under 20 were 4% off (85, mostly measured at room temperature)."}, "notes": ["The indices and the reflectance, at normal incidence, hold well below the gap and above the vibrations, and the polarisability is by Clausius and Mossotti's relation. A single permittivity is a mean over directions, and the single index and the reflectance follow from the mean electronic permittivity. The principal indices are listed lowest first, and the birefringence is their spread.", "Tensors have x along a and y in the plane of a and b, and a Born tensor is that of the atom at its site's listed position, with a row for each direction of the field. An element's sites are numbered in the structure's order.", "The listed frequencies are harmonic, at Γ and transverse, with each degenerate set given once. Stability away from Γ wasn't calculated.", "The remaining notes are on the crystal's structure and ground state.", "The gap of a halide in r²SCAN is typically 25 to 35% too narrow, by our tests."], "structure": {"cell": {"a": 6.016, "b": 14.763, "c": 8.387, "beta": 107.08}, "sites": [["Ba", "4e", 0, 0.0763, 0.25], ["Ti", "8f", 0.1936, 0.343, 0.1061], ["F", "4e", 0, 0.294, 0.25], ["F", "4e", 0, 0.8026, 0.25], ["F", "8f", 0.0814, 0.3607, 0.552], ["F", "8f", 0.1621, 0.208, 0.0757], ["F", "8f", 0.1835, 0.059, 0.9854], ["F", "8f", 0.2258, 0.4294, 0.2674]], "relaxed_in": "r²SCAN", "starting_structure": "a guess, made by putting other elements into another crystal's structure, and relaxing or resizing it with learned potentials"}, "values": {"static_permittivity": 10.5, "electronic_permittivity": 2.62, "ionic_permittivity": 7.88, "refractive_index": 1.62, "principal_refractive_indices": [1.608, 1.623, 1.626], "birefringence": 0.018, "reflectance_below_the_gap": 0.056, "electronic_polarisability_Å3_per_formula_unit": 14.9, "static_permittivity_tensor": [[10.5, 0, -0.9], [0, 9.04, 0], [-0.9, 0, 12.0]], "electronic_permittivity_tensor": [[2.6, 0, -0.02], [0, 2.64, 0], [-0.02, 0, 2.62]], "born_charges_e": [{"site": "Ba", "mean": 2.91, "tensor": [[2.78, 0, -0.04], [0, 3.16, 0], [0.09, 0, 2.79]]}, {"site": "Ti", "mean": 4.49, "tensor": [[4.62, 0.18, 0.16], [0.01, 4.26, 0.47], [0.08, 0.19, 4.6]]}, {"site": "F1", "mean": -1.32, "tensor": [[-1.94, 0, 1.01], [0, -0.75, 0], [1.02, 0, -1.27]]}, {"site": "F2", "mean": -1.35, "tensor": [[-1.91, 0, -1.08], [0, -0.63, 0], [-1.19, 0, -1.52]]}, {"site": "F3", "mean": -1.16, "tensor": [[-1.49, -0.23, -0.86], [-0.22, -0.61, -0.2], [-0.81, -0.21, -1.4]]}, {"site": "F4", "mean": -1.22, "tensor": [[-0.88, 0.1, 0.33], [0.14, -1.71, -0.36], [0.4, -0.45, -1.08]]}, {"site": "F5", "mean": -1.18, "tensor": [[-1.02, -0.57, 0.35], [-0.51, -1.5, 0.24], [0.32, 0.26, -1.03]]}, {"site": "F6", "mean": -1.04, "tensor": [[-0.71, -0.08, 0.09], [-0.12, -1.33, -0.61], [0.06, -0.59, -1.1]]}], "infrared_active_frequencies_cm-1": [85, 94, 95, 104, 108, 110, 123, 128, 153, 158, 177, 178, 208, 225, 232, 246, 255, 263, 292, 302, 314, 337, 378, 379, 401, 405, 431, 439, 475, 494, 522, 535, 604, 610, 629, 683], "permittivity_that_each_adds": [0.66, 1.19, 0.25, 0.09, 0.24, 1.29, 0.46, 0.0, 0.01, 0.14, 0.74, 0.06, 0.01, 0.01, 0.62, 0.0, 0.17, 0.06, 0.23, 0.06, 0.0, 0.17, 0.02, 0.05, 0.03, 0.08, 0.05, 0.19, 0.3, 0.18, 0.09, 0.01, 0.14, 0.29, 0.01, 0.0], "other_optical_frequencies_cm-1": [49, 79, 79, 89, 93, 100, 106, 116, 132, 142, 158, 165, 182, 196, 198, 214, 237, 243, 249, 257, 269, 308, 322, 337, 344, 385, 403, 406, 449, 465, 477, 502, 504, 530, 539, 618, 636, 653, 671], "highest_polar_longitudinal_frequency_cm-1": 740}, "ground_state": {"method": "r²SCAN", "program": "dft", "energy_above_hull_meV_per_atom": 32, "magnetic_order": "none"}, "notes_on_the_results": {"notes": ["Of the 7.88 that the ions add to the mean permittivity, 1.29 comes from the vibration at 110 cm⁻¹ (kinetic energy 56% Ba and 40% F), 1.19 from that at 94 cm⁻¹ (59% F and 39% Ba) and 0.74 from that at 177 cm⁻¹ (75% F and 23% Ti). The lowest vibration that adds 0.1 or more is at 85 cm⁻¹ (54% F, 35% Ba and 11% Ti), and adds 0.66. The polar vibrations' mean frequency, weighted by what each adds and taken over inverse squares, is 128 cm⁻¹.", "The lowest optical vibration's kinetic energy is 90% F, and the highest one's 59% F and 41% Ti.", "The structure's symmetry forbids piezoelectricity."]}, "run_times": {"this_property": ["r²SCAN DFPT Γ-point phonons, permittivity and Born charges with their ground state (26 atoms, 40 k-points, further k-points of its own for the field's response): 66 s on 16 vCPUs (AMD EPYC)."]}}